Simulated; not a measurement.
{"formula": "Cs2Ac2ZrSe6", "space_group": "C2/m", "property": "point defect", "of": {"defect": "Cr on Zr's site"}, "method": {"name": "r²SCAN+rVV10 supercell at one k-point, searched from several starting structures in PBEsol, corrected for its size, and set against HSE06's band edges", "program": "VASP 6.6.1, with our DFT code for the band edges and the permittivity, and pydefect 0.10.1 for the correction", "known_error": "Twenty-nine levels of Ti to Cu, nearly all in tetrahedral semiconductors, were 0.2 eV from measured ones on average, but both in gaps of over 3.5 eV were 0.8 too high; formation energies were 0.5 eV off for Schottky and Frenkel pairs, nearly all in halides, and a like calculation of neutral oxygen vacancies was 0.8 eV off."}, "notes": ["Charges from +3 to −2 were calculated, in a supercell of 55 atoms whose images lie 12.9 Å apart. There, at one mean-value k-point, away from Γ, VASP relaxed 40 defect structures with PBEsol, and then, with r²SCAN+rVV10, the best at each charge that the defect held. A relaxation stops, often at its first step in the second functional, once it is predicted to gain under 4 meV more in the first or 8 meV in the second, and that gain is counted. One that runs out of steps may have up to 50 meV left. The size correction (after Kumagai and Oba) uses a static permittivity of 6.8 to 16.9 by axis.", "The remaining notes are on the crystal's structure and ground state.", "The gap in r²SCAN+rVV10 is typically 20 to 30% too narrow, by our tests.", "With spin–orbit coupling a gap in r²SCAN+rVV10 is usually too narrow, so it needn't be nearer the real one than the gap without."], "caution": "Some of these results are doubtful; see the notes after them.", "values": {"host_band_gap_eV": 2.68, "stable_charges": [2, 1, -1, -2], "transition_levels": [{"charges": "+2/+1", "above_valence_band_eV": 0.06, "below_conduction_band_eV": 2.62}, {"charges": "+1/-1", "above_valence_band_eV": 0.59, "below_conduction_band_eV": 2.09}, {"charges": "-1/-2", "above_valence_band_eV": 2.53, "below_conduction_band_eV": 0.15}], "formation_energy_with_fermi_level_at_valence_band_top_eV": {"+3": 1.38, "+2": 1.21, "+1": 1.27, "0": 2.0, "-1": 2.46, "-2": 4.99}, "formation_energy_with_fermi_level_in_mid_gap_eV": 1.11, "growth_for_these_energies": {"favours_the_defect": "most", "chemical_potentials_from_elements_at_0_K_eV": {"Cr": -1.54, "Zr": -4.08}, "in_equilibrium_with": ["the phases into which the crystal would decompose, in its place", "solid CsAcSe₂ from Alexandria", "solid Ac₂ZrSe₅ (structure by analogy)", "solid Cs₂ZrSe₃ from the Materials Project", "solid AcSe₂ (structure by analogy)", "solid CsCr₅Se₈ from the Materials Project"]}, "unpaired_electrons": {"+2": 2, "+1": 3, "-1": 3, "-2": 4}, "capture_of_a_carrier": {"charge_before": 1, "captures": "electron", "zero_phonon_line_eV": 1.96, "relaxation_energy_eV": 1.27, "mean_phonon_energy_meV": 23, "huang_rhys_factor": null, "classical_barrier_to_nonradiative_capture_eV": 0.09, "emission_peak_if_radiative_eV": 0.69, "emission_width_at_300_K_eV": 0.62}}, "structure": {"cell": {"a": 7.598, "b": 12.943, "c": 8.81, "beta": 107.26}, "sites": [["Cs", "4g", 0, 0.174, 0], ["Ac", "4h", 0, 0.334, 0.5], ["Zr", "2c", 0, 0, 0.5], ["Se", "4i", 0.2288, 0, 0.3124], ["Se", "8j", 0.2149, 0.149, 0.6884]], "relaxed_in": "r²SCAN+rVV10", "starting_structure": "a calculated one from the Alexandria database"}, "ground_state": {"method": "r²SCAN+rVV10", "program": "our DFT code", "energy_above_hull_meV_per_atom": 68, "magnetic_order": "none"}, "notes_on_the_results": {"notes": ["Aligned by the mean electrostatic potential, HSE06's valence-band top lies 0.27 eV below r²SCAN+rVV10's, and its conduction-band bottom 0.23 eV above r²SCAN+rVV10's, whose gap is 2.18 eV with the supercell's settings. These values leave out spin–orbit coupling, which narrows the ground state's gap by 0.14 eV. Unless it is said below, a deep level stays put while those edges move, so its depth changes by that edge's shift.", "The level (+1/−1) takes more than one electron at once (negative U), and there the charge 0 lies 0.13 eV higher.", "At a charge of +2, with two unpaired electrons and 82% of the atoms' spin on one Cr, it has 6 Se at 2.41 to 2.62 Å, where Zr had 6 Se at 2.74 Å, and lies 0.4 Å off the site, and 2 Se atoms have moved 0.8 Å towards the defect's site, and two Se have formed a bond of 2.41 Å. At a charge of +1, with three unpaired electrons and 93% of the atoms' spin on one Cr, it has 6 Se at 2.52 to 2.64 Å, where Zr had 6 Se at 2.74 Å, and lies 0.4 Å off the site, and 2 Se atoms have moved 0.7 to 0.8 Å towards the defect's site, and two Se have formed a bond of 2.42 Å. At a charge of −1, with three unpaired electrons and 92% of the atoms' spin on one Cr, it has 6 Se at 2.63 to 2.69 Å, where Zr had 6 Se at 2.74 Å. At a charge of −2, with four unpaired electrons and 97% of the atoms' spin on one Cr, it has 6 Se at 2.65 to 2.94 Å, where Zr had 6 Se at 2.74 Å.", "These energies put the crystal 68 meV per atom above its competing phases of other formulas, so it is taken as level with them, which narrows the chemical potentials' range or fixes them.", "At a charge of +1 the defect can capture an electron from the conduction-band bottom, which frees 1.96 eV. The atoms then move, by 15.3 amu^½ Å in mass-weighted distance, and give 1.27 eV to phonons, so the emission peaks at 0.69 eV. Of that relaxation, 0.19 eV is the correction for the cell's size, mostly for the ions' polarisation beyond it. The motion and its forces are only those within the cell. By the forces that set off that motion, the phonons' mean energy is 23 meV, and so the Huang–Rhys factor is 55. That makes the band 0.40 eV wide at half its height in the cold, and 0.62 eV at 300 K. The two states' parabolas cross 0.09 eV up, which is the classical barrier to capture without light. Any error in HSE06's gap passes into these energies. This capture is at the level (+1/0), 0.72 eV above the valence-band top and 1.96 eV below the conduction-band bottom. That isn't among the levels above, since the state at a charge of 0 misses being stable by 0.13 eV where it comes nearest. In that state, with two unpaired electrons and 78% of the atoms' spin on one Cr, it has 6 Se at 2.58 to 2.72 Å, where Zr had 6 Se at 2.74 Å. Stiff modes rule the phonons' mean energy, and far softer ones the atoms' motion, so that Huang–Rhys factor can't be trusted. This isn't the light of a transition within Cr's own d or f shells, which wasn't calculated. In our tests in GaN, this method's emission peaks were 0.15 to 0.9 eV too low.", "At a charge of 0 at least one starting structure didn't settle, or rearranged the whole cell, and is left out. Where Cr has a partly filled d or f shell, its levels are less sure, since r²SCAN misplaces such a shell. That near the valence-band top, and at so high a charge, (+2/+1) may not lie in the gap at all, given the error of the correction for the cell's size. That near the conduction-band bottom, and at so high a charge, (−1/−2) may not lie in the gap at all, given the error of the correction for the cell's size.", "With the Fermi level less than 0.23 eV below the conduction-band bottom its energy is below zero, so it would form until it had pushed the Fermi level back. No growth is in equilibrium with so unstable a crystal. Its own atoms' chemical potentials are on average 0.07 eV higher than those that are used, and one element's may be many times that, which would shift the formation energies, but not the levels.", "At a charge of +3, where it isn't stable, the last carriers may be the band's own, which only so small a cell holds near the defect. The level (+2/+1) lies inside r²SCAN's own valence band, and would leave the gap if it moved with that edge to HSE06's. The level (−1/−2) lies inside r²SCAN's own conduction band, and would leave the gap if it moved with that edge to HSE06's. By this method, the last hole at a charge of +2 is bound hardly more deeply, if at all, than one that traps itself in the perfect crystal, which gains 0.20 eV with its self-interaction avoided. So it may belong or pass to the host, and that charge may not be stable. Only the nearest neighbours are listed, so longer bonds may be left out. HSE06 often makes so wide a gap too narrow, by a few tenths of an eV or, in the widest, by over 2 eV, so levels may lie further from one edge or both than is given, and one just inside the true gap may be missed. The edges' error also passes into the formation energies of charged states, and of those with a shallow or localised carrier."]}, "run_times": {"this_property": ["Our DFT code, r²SCAN single point, 2 runs (11 atoms): 26 s (3×3×3 k-mesh) and 26 s (100 k-points) on 4 vCPUs.", "Our DFT code, r²SCAN single point with band energies (11 atoms, 3×3×3 k-mesh, bands at 77 k-points): 9 s on 16 vCPUs (AMD EPYC).", "Our DFT code, r²SCAN single point with band energies, 2 runs (11 atoms): 16 s (3×3×3 k-mesh, bands at 10 k-points) and 47 s (48 k-points, bands at 4 k-points) on 4 vCPUs.", "Our DFT code, HSE06 single point with band energies (11 atoms, 3×3×3 k-mesh, bands at 3 k-points): 99 s on 32 vCPUs (AMD EPYC).", "Our DFT code, r²SCAN DFPT Γ-point phonons, permittivity and Born charges with their ground state (11 atoms, 45 k-points, 144-point k-mesh for the field's response in a reduced basis): 19 min on 16 vCPUs (Intel Xeon).", "pydefect, finite-size charge corrections, 37 runs: 2 to 4 s each on 4 vCPUs, summing to 89 s.", "Its runs, timed or not, include those on the perfect crystal, and any on an element, but not those behind its hull of competing phases."]}}